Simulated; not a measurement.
{"formula": "NaMnPO4", "space_group": "Pnma", "property": "orbital make-up of the electronic states", "method": {"name": "r²SCAN+U (U = 1.7 eV on Mn), with Löwdin's projections of the states", "program": "our DFT code", "known_error": "In our tests on eleven compounds of Cr to Ni, VASP's U, which acts on other orbitals than our DFT code's, gave the d states 1 to 9 points more of the valence edge, in one made the lowest empty state another band's, and moved the d states' centre up by up to 0.4 eV and the anion's p down by up to 0.6 in the five where those were compared, while another choice of orbitals often changes a share by 10 to 60% of itself."}, "notes": ["Our DFT code projects the states on free atoms' orbitals, made orthogonal by Löwdin's method, and our own script averages over energy, so counts and shares are approximate.", "A shell's centre is the mean energy of the middle 80% of its filled states, over all its element's atoms, and its marks are the means around their 10% and 90% points. Its count includes its share of the bonds, so a formally empty shell has one too.", "What a shell has below the lowest energy that is counted, as in the 2s bands of N, O and F, is left out, so its count can be short.", "Energies are from the valence-band top, and states are counted down to −12 eV. A shell may have gaps between its marks, so its centre is a mean and needn't be a level. Weight in a distant band can pull a mark far out, and the centre too.", "The U lowers the filled states of the shell that it acts on and raises the empty ones, so these figures depend on its size.", "The shares of the highest filled and the lowest empty state are means over any states that are degenerate with them. Those within 0.3 eV can differ, since a flatter band nearby can outweigh that state.", "The remaining notes are on the crystal's structure and ground state.", "A real form can lie above another if it is made at high pressure or temperature. DFT can also misrank two forms, as r²SCAN puts rutile above anatase, and hcp Co above bcc.", "In our tests on oxides of divalent Mn or Ni, the gap in r²SCAN with a U was mostly too narrow, by up to 1.8 eV.", "r²SCAN+U can choose the wrong magnetic order, or give one to a crystal that really has none."], "caution": "Some of these results are doubtful; see the notes after them.", "structure": {"cell": {"a": 9.111, "b": 6.889, "c": 5.096}, "sites": [["Na", "4c", 0.1484, 0.25, 0.4748], ["Mn", "4a", 0, 0, 0], ["P", "4c", 0.3235, 0.25, 0.9731], ["O", "4c", 0.1522, 0.25, 0.9583], ["O", "4c", 0.3789, 0.25, 0.2606], ["O", "8d", 0.1215, 0.5679, 0.3318]], "relaxed_in": "r²SCAN+U (U = 1.7 eV on Mn)", "starting_structure": "a measured one from the Crystallography Open Database"}, "values": {"filled_shells": {"Mn 3d": {"electrons_per_atom": 5.2, "centre_eV": -2.35, "lower_mark_eV": -5.0, "upper_mark_eV": -0.5}, "P 3p": {"electrons_per_atom": 1.1, "centre_eV": -6.23, "lower_mark_eV": -7.0, "upper_mark_eV": -3.7}, "O 2p": {"electrons_per_atom": 5.1, "centre_eV": -3.98, "lower_mark_eV": -7.2, "upper_mark_eV": -1.6}}, "shares_within_0.3_eV_of_the_valence_band_top_percent": {"Mn 3d": 55, "O 2p": 38, "P 3p": 1, "the rest": 6}, "shares_within_0.3_eV_of_the_conduction_band_bottom_percent": {"Mn 3d": 10, "O 2p": 2, "the rest": 87}, "shares_of_the_highest_filled_state_percent": {"Mn 3d": 51, "O 2p": 44, "the rest": 5}, "shares_of_the_lowest_empty_state_percent": {"Mn 3d": 7, "the rest": 92}}, "ground_state": {"method": "r²SCAN+U", "program": "our DFT code", "energy_above_hull_meV_per_atom": 9, "magnetic_order": "antiferromagnetic"}, "notes_on_the_results": {"notes": ["The rest of the states lies in shells that aren't named, such as most elements' outer s, or in no orbital, as between the atoms. At the conduction-band bottom it is so large that the named shells are a poor description. Most metals' empty p shells aren't projected on, so their neighbours' counts and shares take in part of that weight.", "The remaining notes are on the crystal's structure and ground state.", "The crystal lies 9 meV per atom above another structure of this formula, one from the Materials Project in space group Pnma too but with its atoms arranged differently."]}, "run_times": {"this_property": ["Our DFT code, r²SCAN+U single point with density of states (28 atoms, 60 k-points, 528-point k-mesh for the density of states, spin-polarised): 85 s on 16 vCPUs (AMD EPYC)."]}}